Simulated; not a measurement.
{"formula": "Fe3NiRh12", "space_group": "P4/mmm", "property": "magnetic ground state among collinear orders", "method": {"name": "r²SCAN", "program": "dft", "known_error": "On metals of V to Ni other than oxides and halides in our tests, it told rightly whether a magnet has a net moment or is an antiferromagnet in 82 of 96, made strong magnets' net moments 14% too large on average, and gave moments to 13 of 22 that have no magnetic order. Its competing phases and elements may have used any of our builds. Put on one zero, their energies agreed within 0.13 meV per atom in nine of ten, but about one magnetic run in fifty ended in another state."}, "notes": ["The moments are spins alone, and a site's is that within a sphere whose radius is about 0.4 of its atom's shortest bond.", "A label such as Fe1 counts that element's sites, in the structure's order.", "Moments that are too large can reverse the polarisation's sign, as they do in iron.", "r²SCAN puts the magnetic metals Cr, Fe and Co too low in energy beside many of their compounds, so one that has been made can seem unstable, most of all where that element is among its competing phases.", "In our tests r²SCAN made most magnetic metals' net moments too large, a few by over half. A weak moment can be several times too large, and even a large one may not be real."], "caution": "Some of these results are doubtful; see the notes after them.", "structure": {"cell": {"a": 3.773, "c": 15.048}, "sites": [["Fe", "1a", 0, 0, 0], ["Fe", "2g", 0, 0, 0.2505], ["Ni", "1b", 0, 0, 0.5], ["Rh", "1c", 0.5, 0.5, 0], ["Rh", "1d", 0.5, 0.5, 0.5], ["Rh", "2h", 0.5, 0.5, 0.2505], ["Rh", "4i", 0, 0.5, 0.1254], ["Rh", "4i", 0, 0.5, 0.3766]], "relaxed_in": "r²SCAN", "starting_structure": "a calculated one from the Alexandria database"}, "values": {"magnetic_order": "ferrimagnetic", "kind_of_order_is_decided_in_this_method": false, "net_moment_μB_per_formula_unit": 6.89, "magnetisation_T": 0.37, "site_moments_μB": {"Fe1": -3.36, "Fe2": 3.36, "Ni": 1.01, "Rh1": -0.24, "Rh2": 0.45, "Rh3": 0.37, "Rh5": 0.49}, "spin_polarisation_at_fermi_level_percent": -15, "list_of_orders": [{"order": "the ground state's order (spins opposed in all of the Fe1–Fe2 pairs at 3.77 Å, none of the Fe1–Fe1 pairs at 3.77 Å and none of the Fe2–Fe2 pairs at 7.54 Å)", "energy_meV_per_magnetic_atom": -2.9}, {"order": "parallel spins", "energy_meV_per_magnetic_atom": 0}, {"order": "spins opposed in half of the Fe1–Fe2 pairs at 3.77 Å, none of the Fe1–Fe1 pairs at 3.77 Å and all of the Fe2–Fe2 pairs at 7.54 Å", "energy_meV_per_magnetic_atom": 7.7}]}, "ground_state": {"method": "r²SCAN", "program": "dft", "energy_above_hull_meV_per_atom": 27}, "notes_on_the_results": {"notes": ["By their coarse meshes of k-points, the list's energies can be several meV off.", "The polarisation is averaged over about 0.1 eV, and is negative since it favours the minority spin.", "The magnetic order is undecided, since the lowest states are too close to rank with confidence. One of them has a net moment of 15.7 μB per formula unit, and the values are for another. Spins are opposed in all of the Fe1–Fe2 pairs at 3.77 Å and in none of the Fe1–Fe1 pairs at 3.77 Å.", "This is the lowest state found from 17 collinear starts. The list's distances and energies, per Fe or Ni atom, are from rougher runs with fewer k-points, on the structure relaxed from parallel spins. With the two compared states relaxed and with the full k-points, this state lies 0.4 meV per Fe or Ni atom below parallel spins. The list leaves out further states, from +9.7 up."]}}